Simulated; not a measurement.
{"formula": "V4Mn5Ga", "space_group": "P4/mmm", "property": "altermagnetism and spin splitting", "method": {"name": "r²SCAN", "program": "dft", "known_error": "Its classing of a given order agreed with a second analysis for all 137 antiferromagnets in our tests, so it is as sure as the calculated order and structure."}, "notes": ["The remaining notes are on the crystal's structure and ground state.", "r²SCAN can give a metal moments that are too large, or that the real one lacks, and can choose the wrong order.", "r²SCAN's large moments on V or Mn made several metals' volumes over 5% too large in our tests."], "caution": "The crystal's structure or ground state is in some doubt; see the notes after the results.", "structure": {"cell": {"a": 3.069, "c": 14.541}, "sites": [["V", "2g", 0, 0, 0.1022], ["V", "2g", 0, 0, 0.3065], ["Mn", "1c", 0.5, 0.5, 0], ["Mn", "2h", 0.5, 0.5, 0.2012], ["Mn", "2h", 0.5, 0.5, 0.3987], ["Ga", "1b", 0, 0, 0.5]], "relaxed_in": "r²SCAN", "starting_structure": "a calculated one from the Alexandria database"}, "values": {"is_altermagnet": false, "largest_spin_moment_within_a_sphere_μB": 3.16}, "ground_state": {"method": "r²SCAN", "program": "dft", "energy_above_hull_meV_per_atom": 16, "magnetic_order": "antiferromagnetic", "kind_of_order_is_decided_in_this_method": false}, "notes_on_the_results": {"notes": ["In the calculated order, spins are opposed in all of the Mn3–V2 pairs at 2.55 Å and in all of the Mn2–V1 pairs at 2.60 Å. An element's sites are numbered as they come in the structure. The real crystal's pattern can be another.", "It isn't an altermagnet, since a translation takes one spin's atoms to the other's, which makes the two spins' bands the same at every k-point. None of the orders that were searched is one.", "The remaining notes are on the crystal's structure and ground state.", "The magnetic order is undecided, since the lowest states are too close to rank with confidence."]}}